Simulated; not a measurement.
{"material": "amorphous SiO₂/largely crystalline HfO₂ with an oxide layer of 50% Gd and 50% Ti", "family": "dipole layers between amorphous silica and largely crystalline hafnia", "design": {"dopant": "Gd", "codopant": "Ti", "share": 50}, "added_cations_1e14_per_cm2": {"Gd": 3.63, "Ti": 3.63}, "method": "Learned potentials made this structure. NEP89 quenched the two films, and PET-MAD relaxed them, and then, with every mass set to 25 u, melted the middle of the stack at 5000 K, held it at 3200 K for 4.5 ps, cooled it to 1400 K in 9 ps and then to 100 K, and relaxed it. r²SCAN in VASP at 420 eV (PAW, Γ point, dipole correction) then relaxed it for up to 12 steps, towards 0.12 eV/Å. Atoms tagged 0 stayed where the potentials put them, and those tagged 2 moved as one body. A threshold shift is the vacuum step of a blank, which is the same stack with a layer of HfO₂, less this stack's. The learned potential is poor for open 4f shells, so it melted Y in place of Gd, and only the DFT relaxation tells the two apart. There Gd is trivalent, with its 4f electrons held in the core, so their levels are left out of the gap. Our DFT code has no PAW file of Eu, Gd or Yb with 4f in the core, so VASP calculated these cells. The undoped ones are our DFT code's.", "check_against_measurements": "This method missed its check: for six elements, differences between mean shifts were 0.32 V off, where 0.25 was allowed and predicting no change gives 0.44. That supports a large change's direction, and not its size. The other quantities are unchecked. Measured with Gd alone, in other stacks: about −0.35 V from a cap of unknown dose, though +0.11 V without the gate's silicon overlayer (Caraveo-Frescas et al., Applied Physics Letters, 2012). Measured with Ti alone, in other stacks: about +0.25 V for 1 nm of its oxide (Maeng et al., Applied Physics Letters 96, 082905, 2010).", "limits": "There is no silicon channel, gate metal or fixed charge, and the layer was put at the interface by hand. The potentials have no explicit long-range electrostatics. PET-MAD's energies favour large dipoles more than r²SCAN's do, so it probably exaggerates differences between layers. The slab's free faces can set its gap. The melt's height is fixed by an assumed volume for each oxide, which the added thickness mostly repeats.", "note": "This is one small glass. Its step scatters from glass to glass by 0.6 to 1.2 V, depending on the layer, so only the mean of many is a prediction. A state's shares are of its weight inside VASP's PAW spheres, and another division would give other shares.", "zero_of_the_shifts": "The blank only adds HfO₂ to HfO₂, which should shift nothing, yet its vacuum step lies 0.26 ± 0.05 V from that of the stack with no layer, for an unknown cause. So the zero of these shifts is unsure by about that much, and those from the blank were mostly more negative than the measured ones.", "threshold_shift_of_all_cells_V": {"mean": -0.309, "standard_error": 0.072, "cells": 126, "mean_from_the_stack_with_no_layer": -0.04}, "r2SCAN": {"vacuum_step_hafnia_less_silica_eV": -1.68, "slab_gap_eV": 3.119, "highest_filled_state_shares": {"O": 0.97, "Si": 0.0, "Hf": 0.01, "Gd": 0.01, "Ti": 0.01}, "lowest_empty_state_shares": {"O": 0.1, "Si": 0.0, "Hf": 0.04, "Gd": 0.0, "Ti": 0.87}, "threshold_shift_V": 0.092, "largest_force_left_eV_per_angstrom": 0.077, "dopants": {"Gd": {"effective_coordination_number": 5.14, "oxygen_bond_angstrom": 2.288, "share_of_its_oxygens_on_Si": 0.48, "share_of_its_oxygens_on_Hf": 0.67}, "Ti": {"effective_coordination_number": 4.41, "oxygen_bond_angstrom": 1.902, "share_of_its_oxygens_on_Si": 0.26, "share_of_its_oxygens_on_Hf": 0.68}}, "Si_O_Si_bridges": 41, "oxygens_on_one_Si": 14, "O_O_bonds": 0}, "structure_from_the_learned_potentials": {"cell_angstrom": [10.5, 10.5, 29.0], "elements": "O Si O O Si O O O O O O O Si Si O O Si Si O O Si O O O O O O Si Si O Si Si O Si Si Si O Si O O O Si Si O O O O O Si Si O O Si Si O O O O O O Si O O O O Si O O O O Si O O O O Hf O O Hf O O O O O O O Hf O O O O O O Hf O O O O Hf O O O Hf Hf O O Hf Hf O O O O O O O O Hf O Hf O Hf Hf O Hf O Hf O Hf O Hf Hf O Hf O O Hf O Hf Hf O O Hf O Hf Gd O O O Ti O Gd O O O O Gd O O Ti Gd O O O Ti O Ti", "tags": "1110101000100111000001001001111110110001010111110001001000010100101100101222221122111122212121221122121111222111111212221222212121112121222112111111111111111111111111", "positions_angstrom": [[2.129, 3.602, 10.027], [0.664, 8.421, 10.893], [6.264, 0.225, 11.963], [10.174, 3.996, 5.187], [5.239, 2.652, 10.934], [6.128, 1.006, 5.665], [5.346, 1.42, 9.896], [4.032, 7.667, 8.288], [0.287, 7.834, 7.503], [8.171, 8.088, 7.853], [6.129, 8.295, 12.108], [9.475, 1.37, 5.578], [5.433, 10.312, 6.559], [3.48, 4.367, 9.57], [9.91, 8.54, 9.858], [8.858, 8.25, 14.242], [9.619, 8.668, 8.253], [2.504, 10.096, 6.821], [2.319, 4.42, 5.566], [2.261, 8.677, 6.019], [0.765, 8.012, 5.959], [6.904, 7.094, 9.878], [1.303, 0.606, 6.448], [10.314, 9.224, 5.348], [8.293, 6.656, 12.035], [5.412, 8.695, 6.242], [7.575, 3.194, 5.489], [0.67, 3.175, 10.594], [5.083, 9.549, 11.931], [4.982, 3.846, 9.887], [6.804, 7.012, 11.473], [7.458, 1.2, 11.478], [10.106, 4.121, 9.793], [4.936, 7.294, 6.984], [4.318, 5.735, 12.17], [2.513, 5.116, 15.807], [6.409, 2.52, 7.791], [6.594, 1.3, 8.853], [6.242, 6.45, 7.431], [0.594, 1.58, 10.465], [8.523, 5.543, 8.411], [9.38, 7.109, 13.211], [10.264, 0.127, 6.232], [7.846, 1.052, 9.859], [8.798, 1.262, 12.359], [1.114, 9.758, 11.642], [5.941, 5.706, 11.87], [3.503, 5.539, 10.741], [9.132, 2.937, 5.896], [0.816, 5.0, 5.819], [6.099, 10.469, 8.042], [2.003, 7.904, 10.113], [6.217, 2.586, 6.166], [9.75, 4.507, 8.285], [0.239, 7.503, 12.259], [9.269, 3.171, 7.5], [0.504, 5.069, 7.417], [4.152, 6.164, 6.108], [0.719, 6.55, 5.255], [4.295, 9.268, 10.478], [3.755, 4.588, 6.338], [3.701, 7.064, 12.73], [2.544, 9.824, 8.413], [3.454, 4.271, 7.902], [9.52, 5.705, 13.995], [7.463, 6.754, 8.424], [4.384, 4.652, 13.455], [6.807, 2.758, 11.571], [3.888, 0.28, 6.418], [4.923, 3.544, 5.84], [3.264, 8.678, 9.363], [9.679, 10.195, 7.695], [3.996, 0.751, 20.187], [2.776, 2.478, 21.793], [0.05, 2.47, 21.988], [4.18, 7.72, 22.283], [2.808, 0.722, 23.744], [8.06, 0.722, 23.744], [5.357, 0.941, 18.526], [1.628, 0.469, 19.259], [0.044, 5.967, 21.992], [8.054, 4.221, 23.758], [3.685, 4.202, 19.963], [6.113, 0.974, 16.736], [2.206, 6.576, 15.096], [0.941, 2.953, 18.953], [9.427, 4.217, 22.283], [2.804, 4.219, 23.753], [0.369, 0.715, 23.802], [6.236, 2.879, 19.208], [2.768, 5.964, 21.796], [1.773, 8.058, 18.697], [8.017, 5.965, 21.798], [8.141, 6.085, 19.556], [8.027, 2.481, 21.797], [0.051, 9.465, 21.984], [6.958, 0.479, 19.587], [3.992, 7.732, 20.184], [1.518, 2.47, 23.375], [8.057, 7.718, 23.748], [8.632, 2.319, 17.946], [5.616, 7.725, 23.813], [1.413, 7.555, 16.752], [9.755, 9.889, 15.604], [4.084, 2.093, 14.856], [6.316, 3.854, 16.713], [4.18, 4.221, 22.282], [6.769, 2.473, 23.38], [5.297, 9.469, 21.991], [4.117, 4.779, 16.137], [9.358, 0.878, 20.161], [8.76, 4.163, 20.078], [6.974, 8.019, 19.639], [4.482, 9.524, 18.299], [1.889, 1.716, 13.409], [0.366, 7.718, 23.808], [0.352, 0.988, 12.37], [5.62, 0.721, 23.805], [9.432, 7.716, 22.28], [5.613, 4.221, 23.812], [8.389, 9.491, 19.607], [4.186, 0.723, 22.279], [2.805, 7.718, 23.75], [6.764, 5.97, 23.383], [5.301, 2.474, 21.99], [7.493, 2.177, 16.181], [5.293, 5.973, 21.997], [2.923, 9.453, 19.652], [2.774, 9.468, 21.795], [5.46, 7.651, 18.438], [10.446, 1.263, 18.355], [9.286, 10.002, 17.894], [1.517, 9.465, 23.375], [9.388, 7.683, 20.14], [8.026, 9.468, 21.796], [2.643, 2.376, 19.66], [0.363, 4.217, 23.809], [9.437, 0.717, 22.278], [6.767, 9.47, 23.377], [1.747, 5.513, 17.258], [8.519, 0.82, 15.222], [1.513, 5.965, 23.379], [8.605, 6.012, 17.571], [4.942, 4.345, 18.126], [8.637, 4.076, 12.844], [6.271, 5.667, 18.994], [10.025, 7.917, 16.391], [4.09, 2.512, 12.004], [3.263, 2.994, 13.655], [7.224, 3.367, 14.428], [2.348, 8.365, 13.563], [2.018, 3.911, 14.886], [0.55, 10.143, 14.126], [0.122, 3.369, 12.141], [3.896, 2.41, 18.066], [2.372, 0.7, 15.307], [3.989, 9.754, 13.091], [6.797, 5.997, 15.078], [5.809, 4.561, 15.018], [2.482, 6.068, 19.519], [4.075, 6.259, 18.087], [2.318, 9.052, 15.803], [6.859, 7.93, 16.911], [8.148, 6.973, 16.137], [0.576, 0.836, 16.517], [7.904, 2.466, 19.734]]}, "structure_after_r2SCAN": {"cell_angstrom": [10.5, 10.5, 29.0], "elements": "O Si O O Si O O O O O O O Si Si O O Si Si O O Si O O O O O O Si Si O Si Si O Si Si Si O Si O O O Si Si O O O O O Si Si O O Si Si O O O O O O Si O O O O Si O O O O Si O O O O Hf O O Hf O O O O O O O Hf O O O O O O Hf O O O O Hf O O O Hf Hf O O Hf Hf O O O O O O O O Hf O Hf O Hf Hf O Hf O Hf O Hf O Hf Hf O Hf O O Hf O Hf Hf O O Hf O Hf Gd O O O Ti O Gd O O O O Gd O O Ti Gd O O O Ti O Ti", "tags": "1110101000100111000001001001111110110001010111110001001000010100101100101222221122111122212121221122121111222111111212221222212121112121222112111111111111111111111111", "positions_angstrom": [[2.178, 3.512, 9.956], [0.69, 8.425, 10.828], [6.309, 0.234, 11.945], [10.174, 3.996, 5.187], [5.288, 2.694, 10.872], [6.128, 1.006, 5.665], [5.339, 1.432, 9.877], [4.032, 7.667, 8.288], [0.287, 7.834, 7.503], [8.171, 8.088, 7.853], [6.206, 8.316, 12.113], [9.475, 1.37, 5.578], [5.433, 10.312, 6.559], [3.499, 4.34, 9.534], [9.905, 8.544, 9.851], [8.821, 8.15, 14.113], [9.619, 8.668, 8.253], [2.504, 10.096, 6.821], [2.319, 4.42, 5.566], [2.261, 8.677, 6.019], [0.765, 8.012, 5.959], [6.892, 7.144, 9.854], [1.303, 0.606, 6.448], [10.314, 9.224, 5.348], [8.319, 6.583, 11.933], [5.412, 8.695, 6.242], [7.575, 3.194, 5.489], [0.728, 3.104, 10.521], [5.126, 9.554, 11.933], [5.036, 3.891, 9.829], [6.821, 7.018, 11.441], [7.501, 1.197, 11.445], [10.127, 4.093, 9.796], [4.936, 7.294, 6.984], [4.317, 5.794, 12.053], [2.573, 5.152, 15.659], [6.409, 2.52, 7.791], [6.594, 1.3, 8.853], [6.242, 6.45, 7.431], [0.586, 1.515, 10.393], [8.523, 5.543, 8.411], [9.421, 7.046, 13.091], [10.264, 0.127, 6.232], [7.862, 1.041, 9.827], [8.867, 1.294, 12.28], [1.166, 9.757, 11.568], [5.938, 5.712, 11.776], [3.461, 5.523, 10.676], [9.132, 2.937, 5.896], [0.816, 5.0, 5.819], [6.099, 10.469, 8.042], [2.026, 7.886, 10.078], [6.217, 2.586, 6.166], [9.75, 4.507, 8.285], [0.255, 7.493, 12.167], [9.269, 3.171, 7.5], [0.504, 5.069, 7.417], [4.152, 6.164, 6.108], [0.719, 6.55, 5.255], [4.316, 9.269, 10.486], [3.755, 4.588, 6.338], [3.796, 7.188, 12.532], [2.544, 9.824, 8.413], [3.454, 4.271, 7.902], [9.63, 5.642, 13.846], [7.463, 6.754, 8.424], [4.336, 4.759, 13.355], [6.85, 2.763, 11.494], [3.888, 0.28, 6.418], [4.923, 3.544, 5.84], [3.285, 8.687, 9.356], [9.679, 10.195, 7.695], [4.154, 0.882, 19.925], [2.922, 2.631, 21.508], [0.196, 2.623, 21.702], [4.326, 7.873, 21.998], [2.954, 0.874, 23.459], [8.206, 0.875, 23.459], [5.513, 1.072, 18.277], [1.78, 0.622, 19.037], [0.19, 6.12, 21.707], [8.2, 4.374, 23.473], [3.862, 4.32, 19.713], [6.271, 1.063, 16.5], [2.249, 6.584, 14.913], [1.119, 3.105, 18.704], [9.573, 4.37, 21.998], [2.95, 4.372, 23.468], [0.515, 0.868, 23.517], [6.37, 3.006, 18.956], [2.914, 6.117, 21.511], [1.887, 8.195, 18.483], [8.163, 6.118, 21.512], [8.266, 6.257, 19.249], [8.173, 2.634, 21.512], [0.197, 9.618, 21.699], [7.121, 0.618, 19.317], [4.149, 7.898, 19.915], [1.664, 2.622, 23.09], [8.203, 7.871, 23.463], [8.799, 2.459, 17.677], [5.762, 7.878, 23.528], [1.498, 7.602, 16.569], [9.952, 10.054, 15.56], [4.259, 2.255, 14.695], [6.422, 3.937, 16.496], [4.326, 4.374, 21.997], [6.915, 2.626, 23.095], [5.443, 9.622, 21.706], [4.183, 4.831, 15.974], [9.526, 1.036, 19.898], [8.905, 4.335, 19.8], [7.132, 8.182, 19.292], [4.595, 9.678, 18.019], [2.01, 1.689, 13.315], [0.511, 7.871, 23.523], [0.426, 0.981, 12.328], [5.766, 0.874, 23.52], [9.578, 7.869, 21.995], [5.759, 4.374, 23.526], [8.532, 9.639, 19.362], [4.332, 0.876, 21.994], [2.951, 7.871, 23.465], [6.91, 6.123, 23.098], [5.447, 2.626, 21.705], [7.624, 2.285, 15.944], [5.439, 6.126, 21.712], [3.058, 9.589, 19.376], [2.92, 9.621, 21.51], [5.561, 7.787, 18.16], [10.624, 1.446, 18.13], [9.459, 10.159, 17.678], [1.663, 9.618, 23.09], [9.522, 7.832, 19.875], [8.172, 9.621, 21.51], [2.814, 2.495, 19.398], [0.509, 4.37, 23.524], [9.583, 0.87, 21.992], [6.913, 9.623, 23.092], [1.826, 5.577, 17.106], [8.728, 0.953, 15.057], [1.659, 6.118, 23.094], [8.711, 6.205, 17.312], [5.079, 4.482, 17.903], [8.728, 4.062, 12.606], [6.384, 5.831, 18.734], [10.16, 8.058, 16.167], [4.115, 2.593, 11.909], [3.275, 3.075, 13.531], [7.288, 3.416, 14.219], [2.349, 8.385, 13.427], [2.042, 3.918, 14.801], [0.653, 10.14, 14.001], [0.276, 3.296, 12.099], [4.049, 2.512, 17.816], [2.711, 0.667, 15.14], [4.049, 9.826, 13.112], [6.849, 6.049, 14.843], [5.857, 4.596, 14.802], [2.575, 6.181, 19.284], [4.184, 6.4, 17.825], [2.465, 9.041, 15.678], [6.874, 8.073, 16.591], [8.169, 7.118, 15.818], [0.82, 0.915, 16.344], [8.062, 2.63, 19.461]]}, "run_times": ["melt and quench of 2 cells with the learned potential PET-MAD, 64 runs (166 atoms): 3,699 to 5,642 s each on 4 vCPUs (AMD EPYC).", "r²SCAN relaxation in VASP, 128 runs (166 atoms): 1,316 to 18,866 s each on 16 vCPUs (AMD EPYC, Intel Xeon).", "HSE06 single point in VASP, 4 runs (166 atoms): 1,279 to 2,992 s each on 16 vCPUs (AMD EPYC, Intel Xeon)."]}